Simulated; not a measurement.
{"formula": "Ti5In6", "space_group": "Immm", "property": "Bader charges", "method": {"name": "r²SCAN, with Bader's analysis of the density", "program": "our DFT code", "known_error": "In our tests on over 100 crystals, our DFT code's and VASP's mean charges of an element differed by 0.01 e in the median, and by about 0.3 e at most, in perchlorates, where our DFT code's match a calculation with all the electrons."}, "notes": ["Sites are numbered by element in the order of the structure's list, and are given only where an element's atoms differ by 0.05 e or more.", "A Bader charge is not an oxidation state: in a salt it's usually smaller, and in an alloy it also counts how the atoms share the space.", "Our own script averages the atoms' charges, and gives any maximum of the density on a bond between two like atoms of a non-metal or metalloid to those atoms.", "Electrons between the atoms, as in an electride, count as an atom's unless the density has a maximum there.", "The remaining notes are on the crystal's structure and ground state.", "r²SCAN can give a metal moments that are too large, or that the real one lacks, and can choose the wrong order."], "structure": {"cell": {"a": 4.594, "b": 7.244, "c": 13.276}, "sites": [["Ti", "2a", 0, 0, 0], ["Ti", "4i", 0, 0, 0.2937], ["Ti", "4j", 0.5, 0, 0.1508], ["In", "4h", 0, 0.2027, 0.5], ["In", "8l", 0, 0.2833, 0.1505]], "relaxed_in": "r²SCAN", "starting_structure": "a calculated one from the Alexandria database"}, "values": {"mean_charges_e": {"Ti": 0.86, "In": -0.72}, "charges_of_unlike_sites_e": {"In1": -0.57, "In2": -0.79}, "mean_basin_volumes_Å3": {"Ti": 14.0, "In": 25.2}}, "ground_state": {"method": "r²SCAN", "program": "our DFT code", "energy_above_hull_meV_per_atom": 78, "magnetic_order": "antiferromagnetic"}, "run_times": {"this_property": ["Our DFT code, r²SCAN single point with Bader charges (22 atoms, 210 k-points, spin-polarised): 2.2 min on 16 vCPUs (Intel Xeon)."]}}